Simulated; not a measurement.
{"formula": "Pt3Au5", "space_group": "P2/m", "property": "plasma frequency and Fermi velocity", "method": {"name": "r²SCAN", "program": "The DFT code and BoltzTraP2 26.3.1", "known_error": "In our tests on 28 metals, its plasma frequencies missed the measured ones by 13% in the median and were mostly too high, most of all in the magnets Fe and FeSn, at 1.7 and 2.6 times the measured."}, "notes": ["BoltzTraP2 interpolated the bands from 8701 irreducible k-points. The sums over the Fermi surface are at 300 K, without spin–orbit coupling. The plasma frequency is Drude's, unscreened. All electrons are taken to have one mean free path λ, which isn't calculated. Correlations that make electrons heavier are left out."], "values": {"plasma_frequency_eV": 6.72, "rms_fermi_velocity_1e5_m_per_s": 8.6, "resistivity_times_mean_free_path_1e-16_ohm_m2": 9.7, "lowest_plasma_frequency_eV": 6.36, "highest_plasma_frequency_eV": 7.11, "resistivity_times_mean_free_path_along_best_axis_1e-16_ohm_m2": 8.09, "resistivity_times_mean_free_path_along_worst_axis_1e-16_ohm_m2": 12.4}, "structure": {"cell": {"a": 2.815, "b": 9.779, "c": 4.874, "beta": 90}, "sites": [["Pt", "1a", 0, 0, 0], ["Pt", "1b", 0, 0.5, 0], ["Pt", "1g", 0.5, 0, 0.5], ["Au", "1h", 0.5, 0.5, 0.5], ["Au", "4o", 0.249, 0.2483, 0.7511]], "relaxed_in": "r²SCAN", "starting_structure": "a calculated one from the Alexandria database"}, "ground_state": {"method": "r²SCAN", "program": "dft", "energy_above_hull_meV_per_atom": 38, "magnetic_order": "none"}, "notes_on_the_results": {"notes": ["The plasma frequency is 7.11 eV at 12° from a, 6.66 at 12° from the normal to the ab plane and 6.36 along b, with a root mean square of 6.72. On their own k-mesh, these sums have 0.39 states per eV and atom at the Fermi level.", "The resistivity times λ is 8.09 × 10⁻¹⁶ Ω m² at 8° from a, 9.53 at 8° from the normal to the ab plane and 12.4 along b, with a harmonic mean of 9.70."]}, "run_times": {"this_property": ["r²SCAN single point with band energies, 21 runs (8 atoms, 324 k-points): from 11 s to 36 s (both of those: bands at 967 k-points) on 16 vCPUs, summing to 7.4 min.", "BoltzTraP2, band interpolation and Boltzmann transport, 4 runs (8 atoms): from 17 s (9 bands, 166 irreducible k-points) to 72 s (10 bands, 3,140 irreducible k-points) on 4 vCPUs (AMD EPYC), summing to 2.2 min.", "BoltzTraP2, band interpolation and Boltzmann transport (8 atoms, 10 bands, 8,701 irreducible k-points): 3.8 min on 32 vCPUs (AMD EPYC).", "Together these used 4.1 vCPU-hours."]}}